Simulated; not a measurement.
{"formula": "NbPtGa2", "space_group": "P4/mmm", "property": "relaxed structure and formation energy", "method": {"name": "r²SCAN", "program": "our DFT code", "known_error": "On alloys and other crystals with few anions or none in our tests, it missed measured formation enthalpies by 0.05 eV per atom and volumes by 1.5% on average. Its competing phases and elements may have used any of our builds. Put on one zero, their energies agreed within 0.13 meV per atom in nine of ten, but about one magnetic run in fifty ended in another state."}, "notes": ["A learned potential took the relaxation's first steps, and DFT finished it. No distortion of lower symmetry was looked for, except any that an order of spins or orbitals brings, so the crystal may be unstable against one.", "The values with spin–orbit coupling rest on a further run, with no atom moved. All the others leave it out. In our tests on six compounds, our DFT code and VASP differed by 0.01 eV per atom on average in the coupling's effect on the formation energy.", "The hull is built from a list of measured and predicted phases of these elements, in the same method. Most of those were relaxed by a learned potential and then loosely by DFT, which in a few left the potential's cell as it was.", "In our tests the cohesive energies of 22 transition metals missed by 0.4 eV per atom on average, and a compound carries its elements' errors in proportion.", "The states at the Fermi level are averaged over about 0.1 eV.", "The formation energy is relative to bcc Nb, fcc Pt and α-Ga.", "Our list of phases has no other structure of this formula, so none was compared."], "structure": {"cell": {"a": 4.071, "c": 3.758}, "sites": [["Nb", "1a", 0, 0, 0], ["Pt", "1c", 0.5, 0.5, 0], ["Ga", "2e", 0, 0.5, 0.5]], "relaxed_in": "r²SCAN", "before_relaxation": {"source": "a calculated one from the Alexandria database", "space_group": "P4/mmm", "cell": {"a": 4.114, "c": 3.779}, "sites": [["Nb", "1a", 0, 0, 0], ["Pt", "1c", 0.5, 0.5, 0], ["Ga", "2e", 0, 0.5, 0.5]]}}, "values": {"formation_energy_eV_per_atom": -0.5, "energy_above_hull_meV_per_atom": 122, "cohesive_energy_eV_per_atom": 4.95, "band_gap_eV": 0.0, "states_at_fermi_level_per_eV_per_atom": 0.47, "unenhanced_sommerfeld_coefficient_mJ_per_K2_per_mol_of_atoms": 1.11, "density_g_per_cm3": 11.39, "volume_Å3_per_atom": 15.57, "magnetic_order": "none", "formation_energy_with_spin_orbit_eV_per_atom": -0.487, "band_gap_with_spin_orbit_eV": 0.0, "states_at_fermi_level_with_spin_orbit_per_eV_per_atom": 0.47, "dimensions_of_bonding": 3, "is_polar": false, "nearest_neighbours_Å": {"Nb–Ga": 2.77, "Pt–Ga": 2.77}, "neighbours": {"Nb": "8 Ga at 2.77 Å and 4 Pt at 2.88 Å [cuboctahedron]", "Pt": "8 Ga at 2.77 Å and 4 Nb at 2.88 Å [cuboctahedron]", "Ga": "4 Nb at 2.77 Å, 4 Pt at 2.77 Å and 4 Ga at 2.88 Å [cuboctahedron]"}, "shortest_distances_of_other_pairs_Å": {"Nb–Nb": 3.76, "Pt–Pt": 3.76}, "lowest_mixture_of_other_formulas": [{"formula": "Nb2PtGa3", "space_group": "P6_3/mmc", "share_of_atoms": 0.5, "formation_energy_eV_per_atom": -0.567, "structure_is_from": "Alexandria"}, {"formula": "PtGa2", "space_group": "Fm-3m", "share_of_atoms": 0.25, "formation_energy_eV_per_atom": -0.63, "structure_is_from": "the Materials Project"}, {"formula": "NbPtGa", "space_group": "F-43m", "share_of_atoms": 0.25, "formation_energy_eV_per_atom": -0.723, "structure_is_from": "Alexandria"}], "energy_above_that_mixture_meV_per_atom": 122}, "notes_on_the_results": {"notes": ["No lower state came from starting with parallel or opposed spins."]}, "run_times": {"relaxation_and_ground_state": ["The learned potential PET-MAD, first guess at the structure, which DFT may not use (4 atoms): 15 s on 4 vCPUs (AMD EPYC).", "Our DFT code, r²SCAN single point, 13 runs: from 5 s (4 atoms, 588 k-points, light settings) to 18 s (8 atoms, 252 k-points, spin-polarised, light settings) on 4 vCPUs (Intel Xeon), summing to 2.3 min.", "Our DFT code, r²SCAN relaxation (4 atoms, 588 k-points, 6 steps): 16 s on 4 vCPUs (Intel Xeon).", "Our DFT code, r²SCAN relaxation (4 atoms, 3,380 k-points, 4 steps): 6 s on 16 vCPUs (AMD EPYC).", "Our DFT code, r²SCAN single point with band energies (4 atoms, 686 k-points, bands at 295 k-points): 12 s on 4 vCPUs (Intel Xeon).", "Our DFT code, r²SCAN single point with density of states (4 atoms, 2,304 k-points): 24 s on 4 vCPUs (Intel Xeon).", "Our DFT code, r²SCAN+SOC single point with density of states (4 atoms, 2,304 k-points): 11 s on 16 vCPUs (AMD EPYC).", "Together these used 18 vCPU-minutes."]}}